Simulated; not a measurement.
{"formula": "Cr(SO4)F", "space_group": "P-1", "property": "refractive index and optical absorption", "method": {"name": "r²SCAN+U by independent particles, moved to HSE06's gap, without excitons, local fields, phonons or spin–orbit coupling", "program": "dft", "known_error": "We have no test on magnets, and in our tests on 54 other crystals with direct gaps over 1.2 eV, it missed the refractive index measured below the gap by 3% on average."}, "notes": ["In a magnet one shift for all transitions is crude, and those within an ion's own shell, which colour many such crystals, are missing.", "The onsets share the error of HSE06's gap. In our tests on 44 magnetic insulators of 3d metals, HSE06 missed the measured gap, mostly an edge of absorption, by 0.7 eV on average, and was usually too wide.", "The remaining notes are on the crystal's structure and ground state.", "In our tests on oxides, the gap in r²SCAN with a U missed measured ones by 0.5 eV on average, and was about as often too wide as too narrow.", "r²SCAN+U can choose the wrong magnetic order, or give one to a crystal that really has none."], "structure": {"cell": {"a": 5.146, "b": 5.081, "c": 7.279, "alpha": 67.93, "beta": 68.33, "gamma": 83.43}, "sites": [["Cr", "1a", 0, 0, 0], ["Cr", "1g", 0, 0.5, 0.5], ["S", "2i", 0.3577, 0.0674, 0.2627], ["O", "2i", 0.2383, 0.1972, 0.4252], ["O", "2i", 0.2131, 0.1684, 0.1079], ["O", "2i", 0.3445, 0.8452, 0.8451], ["O", "2i", 0.3344, 0.7544, 0.3667], ["F", "2i", 0.0598, 0.3523, 0.7643]], "relaxed_in": "r²SCAN+U (U = 1 eV on Cr)", "starting_structure": "a calculated one from the Open Quantum Materials Database"}, "values": {"refractive_index_at_long_wavelengths": 1.72, "electronic_permittivity": 2.97, "refractive_index_at_589_nm": 1.75, "refractive_index_at_589_nm_by_polarisation": {"at 41° from c": 1.72, "at 17° from b": 1.75, "at 36° from a": 1.78}, "birefringence_at_long_wavelengths": 0.052, "birefringence_at_589_nm": 0.061, "abbe_number": 41, "onset_of_direct_absorption_at_1_per_μm_eV": 4.87, "onset_above_band_gap_eV": 0.09, "onset_of_direct_absorption_at_10_per_μm_eV": 5.38, "direct_absorption_at_589_nm_per_μm": 0, "efficiency_of_an_ideal_solar_cell_0.5_μm_thick_by_direct_absorption_percent": 0.0}, "ground_state": {"method": "r²SCAN+U", "program": "dft", "energy_above_hull_meV_per_atom": 0, "magnetic_order": "antiferromagnetic"}, "notes_on_the_results": {"notes": ["Every transition is moved up by 1.56 eV, which makes the least direct gap 4.81 eV, as in HSE06. The band gap in HSE06 is 4.78 eV, and without phonons nothing is absorbed between the two.", "The transition across r²SCAN+U's least direct gap is forbidden or nearly so: its Kane energy 2|p|²/m is under 0.01 eV. No transition at that point up to 3.0 eV higher has a mean Kane energy of 1 eV.", "Some polarisation reaches 1 per μm at 4.84 eV, and at 5.10 eV all of them do, a spread of 0.26 eV. The first polarisation lies at 51° from b and the last at 30° from c, 89° apart.", "Up to 12 eV, the mean ε₂, smoothed, has peaks of 2.1 at 6.3 eV, 2.6 at 7.8 eV and 2.5 at 9.5 eV."]}, "run_times": {"this_property": ["HSE06 single point with band energies (28 atoms, 24 k-points, bands at 4 k-points, spin-polarised): 65 s on 16 vCPUs (AMD EPYC).", "r²SCAN+U single point with independent-particle optics, 2 runs (28 atoms, 140 k-points, spin-polarised): 63 s (1 k-point for the optics, 62 empty bands) and 50 min (95 empty bands) on 16 vCPUs (AMD EPYC).", "Together these used 14 vCPU-hours."]}}